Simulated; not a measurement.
{"formula": "GdCu", "space_group": "Pm-3m", "property": "optical response and colour of a metal", "method": {"name": "r²SCAN", "program": "dft", "known_error": "In our tests on 21 metals, its reflectance near 633 nm missed the measured one by 4 percentage points in the median, but by 19 to 28 in copper, TiN and AuAl₂, and in an earlier test by 38 in VN."}, "notes": ["The spectrum is that of independent particles, without local fields or spin–orbit coupling. The free electrons' damping isn't calculated, but taken as 0.1 eV. The transitions between bands are smeared by 0.1 eV, and their lifetimes, which would smooth peaks and dips, are left out.", "A reflectance is a flat surface's at normal incidence, and the colour is that of its mirror reflection in daylight. They and ε are means over polarisations. The film is free-standing and has that mean ε, and the sunlight is AM1.5G. The sphere is far smaller than the wavelength, and a value for a range is a mean over photon energy. The dip is the lowest clear local minimum from 390 to 750 nm, and its place is only rough.", "The lowest plasmon is taken as the first energy at which ε₁ rises through zero with an ε₂ under 2, or under 5 if that zero is sharp. The strongest peak of energy loss can lie far higher. Over 8 eV ε₁ often grazes zero, so the plasmon can be many eV wide, and another zero could have counted. Its energy hasn't been tested against measurement.", "The remaining notes are on the crystal's structure and ground state.", "A real form can lie above another if it is made at high pressure or temperature. DFT can also misrank two forms, as r²SCAN puts rutile above anatase, and hcp Co above bcc.", "r²SCAN can choose the wrong magnetic order in a metal."], "caution": "The crystal's structure or ground state is in some doubt; see the notes after the results.", "structure": {"cell": {"a": 3.49}, "sites": [["Gd", "1a", 0, 0, 0], ["Cu", "1b", 0.5, 0.5, 0.5]], "relaxed_in": "r²SCAN", "starting_structure": "a measured one from the Crystallography Open Database"}, "values": {"unscreened_plasma_energy_of_free_electrons_eV": 4.73, "polarisation_of_plasmon_and_onset": "in the direction in which the crystal conducts best", "lowest_plasmon_eV": 12.36, "interband_onset_eV": null, "reflectance_percent": {"450 nm": 39, "550 nm": 40, "633 nm": 52, "650 nm": 55}, "permittivity_at_633_nm": {"ε1": -4.0, "ε2": 8.4}, "dip_in_reflectance": {"wavelength_nm": 470, "reflectance_percent": 35}, "interband_ε2": {"0.5 eV": 23, "0.75 eV": 34, "1 eV": 44, "1.25 eV": 25, "1.5 eV": 15, "2 eV": 7.9, "3 eV": 8.9, "5 eV": 10}, "plasmonic_quality_−ε1/ε2_at_633_nm": 0.47, "colour_CIELAB": {"L*": 71, "a*": 7, "b*": 4, "C*": 8}, "sunlight_absorbed_by_an_opaque_piece_percent": 42, "daylight_through_a_10_nm_film_percent": 45, "width_of_hyperbolic_range_eV": null, "absorption_of_a_small_sphere_in_water_um2_per_um3": {"400 to 700 nm": 24, "700 to 1350 nm": 6.3}, "mean_interband_ε2_from_800_to_2500_nm": 30}, "ground_state": {"method": "r²SCAN", "program": "dft", "energy_above_hull_meV_per_atom": 22, "magnetic_order": "antiferromagnetic"}, "notes_on_the_results": {"notes": ["The free electrons' plasma energy is 4.73 eV (5.3 along a, 4.4 along c and 4.4 along b). The plasmon is given for light polarised in the direction in which the crystal conducts best. That polarisation's ε₁ first rises through zero at 2.10 eV, but with an ε₂ of 7.6 that is too damped to count as a plasmon. The lowest zero that is sharp, or has little loss, is the plasmon at 12.36 eV.", "Up to 8 eV, the mean ε₂ of the transitions between bands has local peaks of 44 at 1.0 eV, 11 at 2.8 eV and 10 at 5.0 eV. For light polarised in the direction in which the crystal conducts best, the ε₂ of the transitions between bands is already over 1 at 0.3 eV, the lowest energy that is looked at, so no onset is given. A clear window, in which it stays under 1 just above the plasmon, is looked for only where the plasmon lies under 5 eV.", "At 633 nm, depending on the polarisation, the reflectance runs from 47 to 54%, a contrast of 8 points by the unrounded values.", "Between 0.5 and 5 eV, a small sphere of it in water absorbs with its most prominent peak at 2.04 eV, where its cross-section for each volume is 26 μm² per μm³ and ε is −1.1 + 7.4i for the polarisation that absorbs most. By 5 eV that cross-section has risen further, to 49. The sphere's plasmon needs ε₁ near −3.5 and a small ε₂.", "From 2.11 eV to 2.43 eV, ε₁ is negative for one polarisation and positive for another, and that is the widest of several such stretches. But to count as hyperbolic it has to be larger in size than ε₂ in both, and no such range is 0.05 eV wide. Within that stretch it comes nearest at 2.19 eV, where ε is −0.95 + 8.6i along b and 0.98 + 8.3i along a.", "r²SCAN puts the filled d bands of Cu too high, so any transitions from them begin too low, in a true metal by some tenths of an eV. These are the figures of the magnetic order that is given, and can change much with that order. The plasma energy and colour can be far off if the moments are false. Its magnetic order, with its orbitals, has less symmetry than the structure, and so adds to any difference between polarisations. Domains, or warmth, would average that part out. r²SCAN misplaces the f levels of Gd, so the transitions from or to them are unreliable.", "The order of its spins splits polarisations that the structure makes alike, so its contrast between polarisations and any hyperbolic range may owe something to that order, and aren't given as values.", "The remaining notes are on the crystal's structure and ground state.", "The crystal lies 22 meV per atom above another structure of this formula, one from our own calculations in space group Cmcm.", "In its magnetic order, a distortion strains the crystal by up to 0.3%, which is averaged out in the structure that is given."]}, "run_times": {"this_property": ["r²SCAN single point with independent-particle optics (4 atoms, 2,560 k-points, 49 empty bands, spin-polarised): 22 min on 4 vCPUs (AMD EPYC)."]}}